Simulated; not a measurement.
{"formula": "CuInTiSe3", "space_group": "P2_1/m", "property": "relaxed structure and formation energy", "method": {"name": "r²SCAN", "program": "dft", "known_error": "On compounds other than oxides and halides in our tests, it missed measured formation enthalpies by 0.06 eV per atom and volumes by 1.6% on average. Its competing phases and elements may have used one too. Put on one zero, their energies agreed within 0.13 meV per atom in nine of ten, but about one magnetic run in fifty ended in another state."}, "notes": ["A learned potential took the relaxation's first steps, and DFT finished it. No distortion of lower symmetry was looked for, except any that an order of spins or orbitals brings, so the crystal may be unstable against one.", "The hull is built from a list of measured and predicted phases of these elements, in the same method. Most of those were relaxed by a learned potential and then loosely by DFT, which in a few left the potential's cell as it was.", "In our tests the cohesive energies of 22 transition metals missed by 0.4 eV per atom on average, and a compound carries its elements' errors in proportion.", "A label such as Se1 counts that element's sites, in the structure's order.", "Our list of phases has no other structure of this formula, so none was compared.", "r²SCAN puts Cu's and Ag's filled d levels too high, so such a compound's gap is typically 0.6 to 1.1 eV too narrow, and can close."], "caution": "Some of these results are doubtful; see the notes after them.", "structure": {"cell": {"a": 8.311, "b": 3.734, "c": 9.339, "beta": 111.21}, "sites": [["Cu", "2e", 0.0787, 0.25, 0.101], ["In", "2e", 0.2413, 0.25, 0.7532], ["Ti", "2e", 0.6966, 0.25, 0.668], ["Se", "2e", 0.1033, 0.25, 0.364], ["Se", "2e", 0.5367, 0.25, 0.3645], ["Se", "2e", 0.7611, 0.25, 0.9497]], "relaxed_in": "r²SCAN", "before_relaxation": {"source": "a calculated one from the Alexandria database", "space_group": "P2_1/m", "cell": {"a": 8.375, "b": 3.744, "c": 9.41, "beta": 111.43}, "sites": [["Cu", "2e", 0.0796, 0.25, 0.1021], ["In", "2e", 0.2398, 0.25, 0.7523], ["Ti", "2e", 0.6972, 0.25, 0.6694], ["Se", "2e", 0.104, 0.25, 0.3653], ["Se", "2e", 0.5364, 0.25, 0.3661], ["Se", "2e", 0.7594, 0.25, 0.9507]]}}, "values": {"formation_energy_eV_per_atom": -0.806, "energy_above_hull_meV_per_atom": 70, "cohesive_energy_eV_per_atom": 3.9, "band_gap_eV": 0.0, "states_at_fermi_level_per_eV_per_atom": 0.04, "unenhanced_sommerfeld_coefficient_mJ_per_K2_per_mol_of_atoms": 0.1, "density_g_per_cm3": 5.69, "volume_Å3_per_atom": 22.52, "magnetic_order": "none", "dimensions_of_bonding": 3, "is_polar": false, "nearest_neighbours_Å": {"Cu–Se": 2.39, "Ti–Se": 2.49, "In–Se": 3.09}, "neighbours": {"Cu": "4 Se (1 at 2.39, 2 at 2.44 and 1 at 2.50 Å), 2 Cu at 2.64 Å and 2 Ti at 2.95 Å [CuSe₄ tetrahedron, angles 100 to 115°]", "In": "7 Se at 3.09 to 3.39 Å and 2 In at 3.73 Å [1 more Se at 4.04 Å]", "Ti": "6 Se at 2.49 to 2.66 Å and 2 Cu at 2.95 Å [TiSe₆ octahedron, angles 79 to 103°]", "Se1": "1 Cu at 2.39 Å, 2 Ti at 2.59 Å and 3 In (2 at 3.26 and 1 at 3.39 Å)", "Se2": "3 Ti (2 at 2.63 and 1 at 2.66 Å) and 2 In at 3.09 Å", "Se3": "3 Cu (2 at 2.44 and 1 at 2.50 Å), 1 Ti at 2.49 Å and 2 In at 3.35 Å"}, "shortest_distances_of_other_pairs_Å": {"Ti–Ti": 3.73, "Cu–In": 3.88}, "lowest_mixture_of_other_formulas": [{"formula": "TiSe2", "space_group": "P-3m1", "share_of_atoms": 0.5, "formation_energy_eV_per_atom": -1.297, "structure_is_from": "the Materials Project"}, {"formula": "InSe", "space_group": "P6_3/mmc", "share_of_atoms": 0.333, "formation_energy_eV_per_atom": -0.682, "structure_is_from": "the Materials Project"}, {"formula": "Cu", "share_of_atoms": 0.167}], "energy_above_that_mixture_meV_per_atom": 70}, "notes_on_the_results": {"notes": ["The states at the Fermi level are averaged over about 0.1 eV. Its bands overlap so little that this average may be what gives it most of them, so they and the Sommerfeld coefficient are only rough.", "Through its 4 Se, Cu shares edges with 2 Cu, 3 In and 2 Ti, and corners with 2 Cu (Cu–Se–Cu 100°), 3 In and 1 Ti. Through its 7 Se, In shares faces with 2 In, edges with 3 Cu, 2 In and 4 Ti, and corners with 3 Cu and 6 Ti. Through its 6 Se, Ti shares edges with 2 Cu, 4 In and 4 Ti, and corners with 1 Cu and 6 In.", "The formation energy is relative to fcc Cu, tetragonal In, ω-Ti (lower in r²SCAN than its usual form) and trigonal Se.", "No lower state came from starting with parallel spins.", "Any gap is under 0.05 eV, as the valence and conduction bands touch or nearly do. They are at most 0.02 eV apart."]}, "run_times": {"relaxation_and_ground_state": ["The learned potential PET-MAD, first guess at the structure, which DFT may not use (12 atoms): 12 s on 4 vCPUs (AMD EPYC).", "r²SCAN single point, 2 runs (12 atoms): 19 s (120 k-points, light settings) and 25 s (36 k-points, spin-polarised) on 4 vCPUs (AMD EPYC).", "r²SCAN single point, 3 runs (12 atoms): from 11 s (192 k-points) to 14 s (120 k-points, spin-polarised, light settings) on 16 vCPUs (AMD EPYC), summing to 38 s.", "r²SCAN relaxation, 2 runs (12 atoms): 23 s (330 k-points, 2 steps) and 25 s (72 k-points, 8 steps) on 16 vCPUs (AMD EPYC).", "r²SCAN single point with band energies, 3 runs (12 atoms, 168 k-points): from 10 s (bands at 23 k-points) to 26 s (bands at 253 k-points) on 16 vCPUs (AMD EPYC), summing to 50 s.", "Together these used 40 vCPU-minutes."]}}